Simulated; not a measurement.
{"formula": "MnSc2Se2S2", "space_group": "Cm", "property": "magnetic ordering temperature, exchange couplings and magnons", "method": {"name": "r²SCAN fit to collinear orders' energies, with a classical Monte Carlo", "program": "The DFT code and UppASD 6.0.2", "known_error": "On insulators in our tests, it came within a quarter of the measured ordering temperature for 8 of 17, and was mostly too high."}, "notes": ["These values belong to the calculated collinear order, which may well not be the real one, and another order would have others.", "The couplings are from the energies of collinear orders, with the relaxed crystal held. 18 runs were made, in cells of up to 28 atoms. The k-meshes have 18 to 48 points.", "The Curie–Weiss temperature is much rougher than an ordering temperature, and can have the wrong sign where couplings compete.", "With the same couplings, quantum spins S would have mean-field and Curie–Weiss temperatures (S + 1)/S times as large as these classical ones.", "For Cr, Mn, Fe and Ni, r²SCAN's couplings are about 1.2 to 2.2 times too strong (judging by Alaei et al., arXiv:2504.15764). Classical spins order too low, which partly hides that in the temperature.", "The remaining notes are on the crystal's structure and ground state.", "r²SCAN can choose the wrong magnetic order, or give one to a crystal that really has none."], "caution": "Some of these results are doubtful; see the notes after them.", "values": {"neel_temperature_K": null}, "structure": {"cell": {"a": 13.877, "b": 3.757, "c": 6.545, "beta": 117.58}, "sites": [["Mn", "2a", 0, 0, 0], ["Sc", "2a", 0.262, 0, 0.3071], ["Sc", "2a", 0.7312, 0, 0.7543], ["Se", "2a", 0.1135, 0, 0.4644], ["Se", "2a", 0.369, 0, 0.053], ["S", "2a", 0.6335, 0, 0.0099], ["S", "2a", 0.867, 0, 0.5789]], "relaxed_in": "r²SCAN", "starting_structure": "a calculated one, made by putting other elements into a structure from the Materials Project or the Crystallography Open Database and relaxing it with the learned potential PET-OMat"}, "ground_state": {"method": "r²SCAN", "program": "dft", "energy_above_hull_meV_per_atom": 32, "magnetic_order": "antiferromagnetic"}, "notes_on_the_results": {"notes": ["The fit is too poor for any of the figures below to be given as a value. Such a misfit comes from couplings of more than two spins, from orbitals that are filled differently in different orders, or from longer couplings than could be fitted.", "They are fitted to E = −Σ J e·e over pairs of unit vectors, so a positive J favours parallel spins. There are 6 couplings, out to 7.5 Å, which take in those of longer bonds. Of the couplings, 3 are too small to tell from none, and taken as none. The fit misses the energies by 1.4 meV per spin, where those energies span 18 meV per spin. The spins are Mn 5.0 μB, by the orders' net moments.", "The chief couplings in meV, each with the first atom's number of such neighbours and how their spins lie: Mn–Mn −2.34 (2 at 3.76 Å, parallel), −2.15 (4 at 7.19 Å, opposed), −1.90 (4 at 7.24 Å, opposed).", "All of one atom's couplings add up to: Mn +11.5 meV. In such a sum each counts as positive where it favours this order. In the model, parallel spins lie 16 meV per spin above this order, with the structure held.", "Cooled in UppASD, the model ends in a spiral or canted state, 0.09 meV per spin below this order. That gain is 1.5% of the cooled state's energy. In that state the Mn–Mn pairs at 3.76 Å that are parallel in this order have a mean cosine of +0.50, and the Mn–Mn pairs at 7.19 Å that are opposed in this order have a mean cosine of −0.87. The gain is under twice what the fit misses its own energies by, so it doesn't show which state is really lower.", "In a classical Monte Carlo (UppASD) the cooled state orders at 27 K, against 45 K in mean field. That state isn't the collinear order that was calculated. The Curie–Weiss temperature is −81 K.", "The remaining notes are on the crystal's structure and ground state.", "Without a U, the gap in r²SCAN of a compound with moments on an open d shell can be several times too narrow."]}, "run_times": {"this_property": ["r²SCAN single point, 6 runs (14 atoms, spin-polarised): from 23 s (36 k-points) to 29 s (30 k-points) on 4 vCPUs (AMD EPYC), summing to 2.5 min.", "r²SCAN single point, 12 runs (spin-polarised): from 9 s (14 atoms, 36 k-points) to 41 s (28 atoms, 24 k-points) on 16 vCPUs (AMD EPYC), summing to 4.2 min.", "UppASD, classical Heisenberg Monte Carlo temperature scan with the model's ground state (2 spins and 10 couplings per cell, supercells of some thousands of spins): 34 s on 16 vCPUs (Intel Xeon).", "Together these used 87 vCPU-minutes."]}}